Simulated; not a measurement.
{"formula": "RbNa7Co2O6", "space_group": "C2/m", "property": "phonon spectrum", "method": {"name": "harmonic phonons by finite displacements in r²SCAN+U", "program": "The DFT code for the forces and phonopy 4.13 for the interpolation, with our own scripts for the force constants and sums", "known_error": "In our tests of r²SCAN on magnetic insulators, mostly with a U, the highest optical frequency at Γ, without any longitudinal shift, was typically 1% from the measured one and at worst 35% (17 crystals), and the entropy, which lacks the spins' part, up to 22% too low (4)."}, "notes": ["The force constants are from frozen waves at 8 distinct wavevectors, on a superlattice that is at least 8 Å across.", "Its magnetic state has less symmetry than its space group, as has any distortion that comes with it, which can split modes, and where it makes two kinds of one named point, the softer is listed.", "The LO–TO splitting is from Born charges and ε∞ found by perturbation theory with PBEsol+U, on the crystal as relaxed in PBEsol+U, with a U of 3.32 eV on Co, so the longitudinal modes and the highest frequency are less sure than the rest.", "The optical frequencies at Γ are without the shift of the longitudinal modes.", "On a superlattice under 10 Å across the displacements may be off by 5% or more, since it has few of the long waves on which they rest.", "The sums over the modes are given whether or not the crystal survives to each temperature, and leave out anharmonicity, thermal expansion and the spins' part.", "An instability between the calculated wavevectors could be missed, as could a weak one to a uniform strain.", "The Debye temperature is that of a Debye spectrum with the same mean frequency, and can lie far from the usual one, which rests on the sound waves.", "The dispersion's lines are in the reciprocal axes of the conventional cell, and run from Γ up to the wave that doubles the primitive cell. A point with * is interpolated, which is least sure for the lowest branches, and can make a real mode imaginary. At ζ = 0 the longitudinal modes have their shift for that direction. On a superlattice under 10 Å across, a low mode with * can be off by half or more, as one was in our test of HfVGe. The moments make some equivalent directions unlike. Each line is only one of those, and its indices don't say which.", "Wavevectors q are in the reciprocal axes of the conventional cell.", "The remaining notes are on the crystal's structure and ground state.", "In our tests on oxides, the gap in r²SCAN with a U missed measured ones by 0.5 eV on average, and was about as often too wide as too narrow.", "r²SCAN+U can choose the wrong magnetic order, or give one to a crystal that really has none."], "values": {"has_imaginary_modes": false, "highest_frequency_cm-1": 687, "optical_frequencies_at_gamma_cm-1": [44, 52, 83, 86, 87, 103, 114, 120, 127, 133, 155, 164, 170, 174, 179, 182, 184, 189, 190, 195, 197, 205, 212, 229, 238, 245, 250, 265, 266, 271, 275, 284, 295, 351, 365, 368, 370, 374, 391, 495, 502, 575, 599, 618, 650], "highest_longitudinal_frequency_at_gamma_cm-1": 687, "frequencies_at_zone_boundary_cm-1": {"q = (0, 0, 1/2)": [34, 40, 44, 45, 60, 66, 83, 88, 104, 116, 120, 142, 143, 147, 155, 159, 161, 175, 180, 184, 191, 202, 206, 213, 217, 224, 230, 235, 239, 242, 265, 268, 274, 275, 297, 306, 351, 365, 368, 370, 374, 392, 502, 523, 597, 600, 648, 650], "q = (1/2, 1/2, 1/2)": [43, 54, 72, 81, 97, 97, 105, 118, 120, 128, 136, 141, 147, 158, 164, 176, 179, 183, 193, 193, 201, 204, 214, 216, 219, 234, 235, 244, 252, 254, 269, 282, 287, 296, 302, 310, 324, 338, 351, 352, 375, 405, 482, 513, 572, 579, 610, 619], "q = (1/2, 1/2, 0)": [43, 56, 74, 74, 88, 104, 106, 110, 119, 131, 137, 142, 145, 152, 170, 173, 176, 192, 195, 196, 198, 204, 208, 216, 219, 233, 237, 251, 253, 254, 272, 283, 285, 293, 302, 305, 324, 338, 349, 353, 376, 405, 484, 510, 572, 579, 611, 618], "q = (1, 0, 1/2)": [44, 44, 67, 70, 71, 88, 98, 108, 110, 115, 121, 122, 125, 129, 135, 156, 157, 158, 167, 170, 174, 194, 194, 213, 214, 233, 236, 245, 246, 251, 256, 268, 274, 283, 292, 309, 356, 359, 376, 380, 406, 410, 477, 575, 592, 603, 613, 654], "q = (1, 0, 0)": [46, 46, 56, 71, 83, 96, 106, 107, 108, 116, 118, 122, 125, 132, 133, 136, 143, 145, 169, 178, 192, 195, 208, 216, 221, 225, 229, 236, 251, 255, 265, 266, 268, 276, 296, 305, 356, 359, 375, 380, 405, 412, 478, 574, 595, 598, 618, 653]}, "dispersion_cm-1": {"(ζ, 0, 0)": {"ζ = 0": [0, 0, 0, 48, 52, 83, 87, 87, 103, 116, 120, 127, 142, 155, 170, 170, 174, 179, 182, 185, 189, 190, 195, 198, 212, 214, 229, 238, 246, 250, 265, 269, 275, 283, 295, 299, 351, 365, 368, 370, 374, 435, 502, 513, 590, 599, 650, 661], "ζ = 1/2*": [29, 39, 52, 59, 67, 90, 95, 101, 103, 109, 115, 128, 134, 144, 145, 149, 155, 161, 174, 189, 190, 195, 200, 214, 217, 221, 226, 242, 243, 253, 265, 268, 275, 275, 289, 307, 359, 363, 374, 378, 379, 427, 483, 550, 593, 600, 629, 661], "ζ = 1": [46, 46, 56, 71, 83, 96, 106, 107, 108, 116, 118, 122, 125, 132, 133, 136, 143, 145, 169, 178, 192, 195, 208, 216, 221, 225, 229, 236, 251, 255, 265, 266, 268, 276, 296, 305, 356, 359, 375, 380, 405, 412, 478, 574, 595, 598, 618, 653]}, "(0, ζ, 0)": {"ζ = 0": [0, 0, 0, 44, 56, 83, 86, 87, 106, 115, 126, 127, 133, 155, 164, 170, 174, 182, 185, 186, 189, 190, 195, 197, 205, 212, 229, 238, 245, 250, 266, 271, 275, 278, 284, 295, 351, 365, 368, 374, 391, 415, 495, 502, 575, 599, 618, 650], "ζ = 1/2*": [44, 60, 70, 84, 87, 93, 108, 117, 124, 126, 132, 133, 141, 149, 170, 182, 184, 189, 192, 197, 203, 207, 209, 217, 219, 226, 241, 249, 254, 255, 276, 280, 286, 288, 301, 305, 323, 336, 345, 366, 375, 402, 484, 509, 571, 580, 612, 616], "ζ = 1": [46, 46, 56, 71, 83, 96, 106, 107, 108, 116, 118, 122, 125, 132, 133, 136, 143, 145, 169, 178, 192, 195, 208, 216, 221, 225, 229, 236, 251, 255, 265, 266, 268, 276, 296, 305, 356, 359, 375, 380, 405, 412, 478, 574, 595, 598, 618, 653]}, "(0, 0, ζ)": {"ζ = 0": [0, 0, 0, 50, 52, 83, 87, 89, 103, 115, 120, 127, 146, 155, 165, 170, 174, 179, 182, 185, 189, 190, 195, 199, 212, 224, 229, 238, 245, 250, 265, 270, 273, 275, 295, 298, 351, 365, 368, 370, 374, 393, 502, 517, 597, 599, 650, 652], "ζ = 1/4*": [20, 23, 41, 50, 52, 73, 74, 93, 114, 116, 122, 125, 143, 154, 162, 163, 166, 176, 180, 185, 190, 196, 205, 207, 211, 227, 228, 237, 242, 246, 265, 269, 273, 275, 296, 303, 351, 365, 368, 370, 374, 393, 502, 520, 597, 599, 649, 651], "ζ = 1/2": [34, 40, 44, 45, 60, 66, 83, 88, 104, 116, 120, 142, 143, 147, 155, 159, 161, 175, 180, 184, 191, 202, 206, 213, 217, 224, 230, 235, 239, 242, 265, 268, 274, 275, 297, 306, 351, 365, 368, 370, 374, 392, 502, 523, 597, 600, 648, 650]}}, "density_of_states": {"bin_width_cm-1": 40, "percent_of_modes": [1, 8, 10, 12, 13, 13, 11, 7, 5, 5, 2, 1, 2, 1, 4, 3, 1, 0]}, "mean_frequency_cm-1": 250, "mean_frequency_by_element_cm-1": {"Rb": 65, "Na": 208, "Co": 202, "O": 347}, "debye_temperature_of_the_mean_frequency_K": 480, "widest_gap_cm-1": 41, "branch_groups": [{"branches": 42, "range_cm-1": [0, 436], "kinetic_energy_percent": {"Na": 50, "O": 31, "Co": 12}}, {"branches": 6, "range_cm-1": [477, 687], "kinetic_energy_percent": {"O": 86, "Co": 13}}], "zero_point_energy_meV_per_atom": 46.6, "vibrational_free_energy_meV_per_atom": {"50 K": 46, "100 K": 43, "200 K": 29, "298 K": 6, "600 K": -106, "1000 K": -313}, "vibrational_entropy_J_per_K_mol_atoms": {"50 K": 2.5, "100 K": 8.2, "200 K": 18.9, "298 K": 27.0, "600 K": 43.0, "1000 K": 55.5}, "isochoric_heat_capacity_J_per_K_mol_atoms": {"50 K": 4.9, "100 K": 11.8, "200 K": 18.8, "298 K": 21.6, "600 K": 24.0, "1000 K": 24.6}, "isochoric_specific_heat_at_298_K_J_per_g_K": 0.75, "mean_on_site_force_constant_N_per_m": {"Rb": 29, "Na": 68, "Co": 225, "O": 140}, "rms_displacement_along_one_axis_at_298_K_Å": {"Rb": 0.176, "Na": 0.124, "Co": 0.099, "O": 0.114}, "rms_displacement_along_one_axis_at_0_K_Å": {"Rb": 0.06, "Na": 0.066, "Co": 0.046, "O": 0.065}, "rms_displacement_by_axis_at_298_K_Å": {"Rb": {"a": 0.174, "b": 0.179, "c": 0.176}, "Na": {"a": 0.127, "b": 0.12, "c": 0.123}, "Co": {"a": 0.107, "b": 0.1, "c": 0.088}, "O": {"a": 0.116, "b": 0.116, "c": 0.11}}}, "structure": {"cell": {"a": 10.708, "b": 4.357, "c": 10.724, "beta": 91.92}, "sites": [["Rb", "2a", 0, 0, 0], ["Na", "2d", 0, 0.5, 0.5], ["Na", "4i", 0.1439, 0, 0.7189], ["Na", "4i", 0.2361, 0, 0.4063], ["Na", "4i", 0.2743, 0, 0.1055], ["Co", "4i", 0.4136, 0, 0.7605], ["O", "4i", 0.3156, 0, 0.8968], ["O", "4i", 0.3236, 0, 0.6045], ["O", "4i", 0.4163, 0, 0.2734]], "relaxed_in": "r²SCAN+U (U = 2.3 eV on Co)", "starting_structure": "a measured one from the Crystallography Open Database"}, "ground_state": {"method": "r²SCAN+U", "program": "dft", "energy_above_hull_meV_per_atom": 0, "magnetic_order": "antiferromagnetic"}, "notes_on_the_results": {"notes": ["The zone's boundary is listed only where a wave doubles the cell. The softest mode there has 60% of its kinetic energy on Rb, 17% on Co, 13% on Na and 10% on O, and moves the atoms mostly along b. Rb moves furthest.", "The forces are those of its calculated antiferromagnetic order at 0 K."]}, "run_times": {"this_property": ["r²SCAN+U single point, 234 runs (spin-polarised): from 38 s (32 atoms, 64 k-points) to 3.4 min (64 atoms, 32 k-points) on 16 vCPUs (AMD EPYC), summing to 6.2 h.", "PBEsol+U single point, 3 runs (32 atoms, spin-polarised): from 11 s (24 k-points) to 41 s (105 k-points) on 16 vCPUs (AMD EPYC), summing to 64 s.", "PBEsol+U search for the lowest filling of the orbitals (32 atoms, 8 k-points, spin-polarised, light settings): 84 s on 4 vCPUs (AMD EPYC).", "PBEsol+U relaxation (32 atoms, 24 k-points, spin-polarised, 7 steps): 28 s on 16 vCPUs (AMD EPYC).", "PBEsol+U single point with band energies, 2 runs (32 atoms, 105 k-points, spin-polarised): 53 s (bands at 23 k-points) and 95 s (bands at 117 k-points) on 16 vCPUs (AMD EPYC).", "PBEsol+U DFPT permittivity and Born charges with their ground state (32 atoms, 60 k-points, 240-point k-mesh for the field's response in a reduced basis, spin-polarised): 16 min on 32 vCPUs (Intel Xeon).", "phonopy, phonon spectrum and thermal properties from given force constants (16 atoms): 6 s on 4 vCPUs (AMD EPYC).", "phonopy, phonon density of states from given force constants (16 atoms): 3 s on 4 vCPUs (AMD EPYC).", "phonopy, phonon dispersion from given force constants (16 atoms): 2 s on 4 vCPUs (AMD EPYC).", "Together these used 109 vCPU-hours."]}}